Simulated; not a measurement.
{"formula": "SnS2", "space_group": "P-3m1", "property": "point defect", "of": {"defect": "Al on Sn's site"}, "method": {"name": "HSE06 supercell at one k-point, with the atoms held where r²SCAN+rVV10 left them after a search in PBEsol, and corrected for its size", "program": "VASP 6.6.1, with our DFT code for the band gap and the permittivities, and pydefect 0.10.1 for the correction", "known_error": "Only two deep acceptors' levels were checked, which were 0.06 and 0.13 eV deeper than measured; it binds localised holes less deeply than our study in r²SCAN, by up to 2 eV in the widest gaps."}, "notes": ["Charges from +1 to −1 were calculated, in a supercell of 54 atoms whose images lie 11.0 Å apart. There, at one mean-value k-point, away from Γ, VASP relaxed seven defect structures with PBEsol, and then, with r²SCAN+rVV10, the best at each charge that the defect held. A relaxation stops, often at its first step in the second functional, once it is predicted to gain under 4 meV more in the first or 8 meV in the second, and that gain is counted. One that runs out of steps may have up to 50 meV left. The size correction (after Kumagai and Oba) uses a static permittivity of 5.6 to 17.0 by axis.", "VASP then ran HSE06 on four of the defect's structures and on the perfect cell, with the atoms held. Those are the states that were stable in r²SCAN or might become so, and the hybrid hasn't tested any other charge. The valence-band top is the perfect cell's highest level, moved by r²SCAN's step from its k-point to the true top, and the gap of 2.3 eV is HSE06's by our DFT code. These values leave out spin–orbit coupling, which hardly changes the ground state's gap.", "This Al has no valence electron left to give once the defect's charge is −1, so at +1 the further holes are on the host's atoms, some of which may have formed a new bond. Only the nearest neighbours are listed, so longer bonds may be left out.", "The remaining notes are on the crystal's structure and ground state.", "The gap in r²SCAN+rVV10 is typically 20 to 30% too narrow, by our tests."], "values": {"host_band_gap_eV": 2.32, "stable_charges": [1, -1], "transition_levels": [{"charges": "+1/-1", "above_valence_band_eV": 0.68, "below_conduction_band_eV": 1.64}]}, "structure": {"cell": {"a": 3.661, "c": 5.965}, "sites": [["Sn", "1a", 0, 0, 0], ["S", "2d", "1/3", "2/3", 0.2455]], "relaxed_in": "r²SCAN+rVV10", "starting_structure": "a measured one from the Crystallography Open Database"}, "ground_state": {"method": "r²SCAN+rVV10", "program": "our DFT code", "energy_above_hull_meV_per_atom": 0, "magnetic_order": "none"}, "notes_on_the_results": {"notes": ["As the Fermi level rises through the gap, the defect's charge goes from +1 to −1. (+1/−1) lies 0.68 eV above the valence-band top and 1.64 eV below the conduction-band bottom. It takes more than one electron at once (negative U), and there the charge 0 lies 0.13 eV higher.", "Counting from the valence-band top, the study from r²SCAN+rVV10's energies, in the same gap, has (+1/0) unsettled at 0.44 eV; (0/−1) at 0.71 eV. That study's energy at a charge of 0 isn't plain r²SCAN's, whose self-interaction tends to spread a carrier. The trapped hole's energy is taken from its orbital, as calculated in the same structure without that carrier.", "At a charge of −1, it has 6 S at 2.46 to 2.49 Å, where Sn had 6 S at 2.57 Å. At a charge of +1, it has 6 S at 2.29 to 2.52 Å, where Sn had 6 S at 2.57 Å, and lies 0.4 Å off the site, and 2 S atoms have moved 0.7 Å towards the defect's site.", "With self-interaction taken out, the study in r²SCAN traps a hole 0.71 eV from the valence-band top, at a charge of 0. Methods can differ by half an eV or more on such a carrier, even on one structure."]}, "run_times": {"this_property": ["Our DFT code, r²SCAN single point, 2 runs (3 atoms): 3 s (196 k-points) and 4 s (700 k-points) on 4 vCPUs.", "Our DFT code, r²SCAN single point with band energies, 4 runs (3 atoms): from 3 s (196 k-points, bands at 32 k-points) to 7 s (288 k-points, bands at 4 k-points) on 4 vCPUs, summing to 18 s.", "Our DFT code, HSE06 single point with band energies (3 atoms, 196 k-points, bands at 3 k-points): 13 s on 16 vCPUs (AMD EPYC).", "Our DFT code, r²SCAN DFPT Γ-point phonons, permittivity and Born charges with their ground state (3 atoms, 243 k-points, further k-points of its own for the field's response): 20 s on 4 vCPUs (AMD EPYC).", "pydefect, finite-size charge corrections, 14 runs: 2 to 4 s each on 4 vCPUs, summing to 34 s.", "Its runs, timed or not, include those on the perfect crystal, and the semilocal search for the defect's structures."]}}